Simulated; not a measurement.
{"material": "amorphous Y₀.₇Ca₀.₃O₁.₃₅ on GaN", "family": "amorphous insulators on GaN and silicon carbide", "design": {"channel": "GaN", "host": "Y", "guest": "Ca", "share": 0.3, "nitrogen": 0}, "what": "one cell of amorphous Y₀.₇Ca₀.₃O₁.₃₅", "formula": "Ca13Y30O58", "method": "Quenched from the melt with the learned potential PET-MAD, which also gave the vibrations, and relaxed with its cell in r²SCAN (our DFT code). The gap with vibrations is from one snapshot, so its difference from the gap at rest is noisy. A gap is at Γ. It passes over one filled level for every 20 anions, and up to as many empty ones that are spread over fewer than ten atoms. The optical permittivity is from r²SCAN in VASP.", "check_against_measurements": {"summary": "Barriers for holes were compared with 18 photoemission values from three groups, mostly of simple oxides on GaN. A change of insulator within one group's values was 0.63 eV off, against 1.03 eV for predicting no change, but among the metal oxides alone it was hardly better than predicting no change. Barriers for electrons failed the same check (1.6 eV off, no better than no change), and oxynitrides, the interface's own dipole and the other properties are unchecked.", "properties": {"barrier for holes": {"bar": "missed, with an error in a change of 0.63 eV, where 0.5 was allowed and predicting no change gives 1.03", "least_change_taken_as_resolved": "0.65 eV"}}, "failed": {"barrier for electrons": "an error in a change of 1.63 eV, against a bar of 0.50 and 1.60 for predicting no change"}}, "known_limit": "Against 12 measured cases on GaN and SiC, ten of this method's conduction edges were within about 0.8 eV, as often high as low. MgO's was about 3 eV too low, and that of an oxide of Al and Ti 1.5 eV too high. So a change in the barrier for electrons between insulators was no better than predicting none.", "caveats": ["By our own rule, a cell is partly crystallised if its cations' strongest Bragg peak is over half a perfect crystal's. Glassy ones have 0.15 to 0.4 of it, and some lie between.", "The hybrid's gaps of these glasses can miss those of real films by about 2 eV either way. Silica's is 9.9 eV against a measured 8.9 (Afanas'ev and Stesmans, 2000), and MgO's barriers on GaN are 2.3 eV for holes and 0.1 for electrons, against a measured 1.2 and 2.8 (Supardan and colleagues, 2019)."], "quench_ps": 14.1, "partly_crystallised": false, "density_g_cm3": 4.405, "optical_permittivity_zz": 3.643, "gap_ev": {"r2scan": 3.759, "hse06": 4.73, "dielectric_dependent_pbe0": 5.675, "dielectric_dependent_pbe0_with_vibrations": 5.415}, "cations": {"Ca": {"anions_around": 5.615, "median_bond_angstrom": 2.355}, "Y": {"anions_around": 5.867, "median_bond_angstrom": 2.268}}, "largest_force_left_ev_angstrom": 0.034, "structure_from_learned_potential": {"lattice_angstrom": [[11.586, 0.0, 0.0], [0.0, 11.586, 0.0], [0.0, 0.0, 11.586]], "sites_fractional": [["Ca", 0.4157, 0.927, 0.5935], ["Ca", 0.0974, 0.8825, 0.2591], ["O", 0.4968, 0.1168, 0.6122], ["Y", 0.7565, 0.6551, 0.2709], ["Y", 0.6974, 0.814, 0.7437], ["O", 0.6845, 0.8024, 0.354], ["O", 0.9265, 0.1926, 0.9083], ["Y", 0.3019, 0.6874, 0.4733], ["O", 0.0663, 0.0685, 0.2305], ["O", 0.1915, 0.5204, 0.4237], ["Ca", 0.7635, 0.5291, 0.8859], ["O", 0.974, 0.0119, 0.476], ["O", 0.1705, 0.2294, 0.4053], ["Y", 0.6572, 0.0842, 0.526], ["Y", 0.2795, 0.2864, 0.0166], ["Ca", 0.9994, 0.3768, 0.8214], ["Y", 0.7186, 0.9618, 0.9772], ["Y", 0.7841, 0.3804, 0.3093], ["O", 0.382, 0.2348, 0.8523], ["O", 0.0211, 0.7703, 0.6634], ["Ca", 0.5346, 0.5745, 0.7263], ["O", 0.6074, 0.5953, 0.1647], ["O", 0.8546, 0.7022, 0.8283], ["O", 0.6992, 0.6481, 0.6488], ["O", 0.4575, 0.5838, 0.526], ["Y", 0.1049, 0.3775, 0.5336], ["O", 0.5665, 0.9342, 0.1189], ["O", 0.2705, 0.7825, 0.6369], ["Ca", 0.0311, 0.6291, 0.3505], ["O", 0.3699, 0.7407, 0.0115], ["Y", 0.0097, 0.4205, 0.1293], ["Y", 0.9946, 0.1707, 0.3655], ["O", 0.9836, 0.2575, 0.6569], ["Y", 0.2498, 0.1235, 0.2348], ["Y", 0.553, 0.4554, 0.0586], ["O", 0.3654, 0.4532, 0.0859], ["O", 0.6515, 0.3223, 0.1735], ["O", 0.6287, 0.1214, 0.932], ["O", 0.1895, 0.4169, 0.9036], ["Y", 0.336, 0.1868, 0.5103], ["Y", 0.0047, 0.0863, 0.0528], ["O", 0.6744, 0.5269, 0.397], ["O", 0.1416, 0.7243, 0.8959], ["O", 0.6483, 0.3586, 0.9186], ["Y", 0.8901, 0.6179, 0.646], ["Y", 0.2507, 0.589, 0.0018], ["O", 0.2409, 0.2953, 0.6402], ["O", 0.5768, 0.5988, 0.9192], ["O", 0.5079, 0.3848, 0.6793], ["Y", 0.8197, 0.3276, 0.5933], ["Y", 0.235, 0.0953, 0.7863], ["O", 0.8811, 0.6566, 0.4663], ["Y", 0.5965, 0.7198, 0.4982], ["Y", 0.4058, 0.7829, 0.8261], ["O", 0.7569, 0.786, 0.0847], ["O", 0.2564, 0.0386, 0.6016], ["Y", 0.5442, 0.4235, 0.4866], ["O", 0.8166, 0.0678, 0.0943], ["O", 0.114, 0.5898, 0.1348], ["Ca", 0.2252, 0.8894, 0.008], ["O", 0.2761, 0.9429, 0.1851], ["O", 0.5791, 0.8549, 0.8903], ["O", 0.6829, 0.282, 0.4532], ["O", 0.8938, 0.4223, 0.986], ["O", 0.8343, 0.4521, 0.724], ["O", 0.3388, 0.9565, 0.8518], ["O", 0.8914, 0.5243, 0.2352], ["Ca", 0.7376, 0.9404, 0.2299], ["Y", 0.5328, 0.2035, 0.2739], ["Y", 0.3283, 0.3961, 0.7612], ["Y", 0.1166, 0.9126, 0.5713], ["O", 0.0664, 0.5091, 0.6676], ["O", 0.7078, 0.9066, 0.5769], ["O", 0.1881, 0.1154, 0.9804], ["Y", 0.773, 0.253, 0.0272], ["O", 0.026, 0.8979, 0.0274], ["O", 0.4251, 0.3268, 0.3817], ["O", 0.1671, 0.3059, 0.1656], ["O", 0.4041, 0.1869, 0.1307], ["O", 0.069, 0.9984, 0.7562], ["Y", 0.569, 0.7417, 0.0524], ["Ca", 0.8597, 0.846, 0.4537], ["Ca", 0.9459, 0.7229, 0.0843], ["Y", 0.1666, 0.6541, 0.7272], ["O", 0.3383, 0.5886, 0.7941], ["O", 0.9331, 0.3451, 0.4389], ["O", 0.1477, 0.7911, 0.4201], ["O", 0.3876, 0.0883, 0.3591], ["O", 0.5166, 0.7804, 0.6766], ["O", 0.8258, 0.9468, 0.8212], ["Ca", 0.2804, 0.4199, 0.2789], ["Ca", 0.4588, 0.0475, 0.9966], ["O", 0.6337, 0.062, 0.3408], ["Ca", 0.454, 0.9226, 0.2811], ["Y", 0.9854, 0.8401, 0.8398], ["Y", 0.9084, 0.1058, 0.7455], ["Y", 0.5765, 0.2319, 0.786], ["O", 0.9038, 0.2712, 0.2009], ["O", 0.9278, 0.7864, 0.2643], ["O", 0.7394, 0.1788, 0.6785], ["O", 0.4349, 0.8114, 0.4354]]}, "structure_after_r2scan": {"lattice_angstrom": [[11.499, 0.031, -0.175], [0.031, 11.571, 0.127], [-0.175, 0.127, 11.666]], "sites_fractional": [["Ca", 0.4148, 0.9299, 0.5904], ["Ca", 0.0974, 0.8821, 0.2609], ["O", 0.4992, 0.1164, 0.6125], ["Y", 0.7564, 0.6565, 0.2761], ["Y", 0.6965, 0.8125, 0.7463], ["O", 0.6799, 0.8042, 0.3513], ["O", 0.9249, 0.1925, 0.9095], ["Y", 0.3008, 0.6902, 0.476], ["O", 0.0677, 0.0687, 0.2301], ["O", 0.1915, 0.5209, 0.428], ["Ca", 0.7626, 0.5271, 0.8811], ["O", 0.9702, 0.0124, 0.4694], ["O", 0.1691, 0.2319, 0.4063], ["Y", 0.6576, 0.0844, 0.5259], ["Y", 0.28, 0.2851, 0.0177], ["Ca", 0.9989, 0.375, 0.8232], ["Y", 0.721, 0.9605, 0.9766], ["Y", 0.7811, 0.3821, 0.3072], ["O", 0.3852, 0.2337, 0.8563], ["O", 0.0161, 0.772, 0.6619], ["Ca", 0.5313, 0.5752, 0.723], ["O", 0.6149, 0.5921, 0.1609], ["O", 0.857, 0.6996, 0.8293], ["O", 0.6974, 0.6476, 0.6515], ["O", 0.4599, 0.587, 0.5239], ["Y", 0.1029, 0.3744, 0.5353], ["O", 0.5674, 0.9345, 0.116], ["O", 0.2689, 0.7847, 0.6379], ["Ca", 0.0286, 0.6292, 0.358], ["O", 0.3713, 0.7371, 0.0111], ["Y", 0.0083, 0.4202, 0.1321], ["Y", 0.9932, 0.1713, 0.3594], ["O", 0.9836, 0.258, 0.6608], ["Y", 0.2523, 0.1223, 0.2377], ["Y", 0.5548, 0.4566, 0.0541], ["O", 0.3681, 0.4502, 0.0848], ["O", 0.6505, 0.3214, 0.1709], ["O", 0.6321, 0.1235, 0.9323], ["O", 0.1912, 0.4167, 0.9006], ["Y", 0.3363, 0.19, 0.5116], ["Y", 0.0082, 0.081, 0.0505], ["O", 0.6763, 0.5234, 0.3974], ["O", 0.1454, 0.7224, 0.8912], ["O", 0.6479, 0.3604, 0.9156], ["Y", 0.8876, 0.6177, 0.6471], ["Y", 0.2508, 0.5861, 0.0001], ["O", 0.2409, 0.2905, 0.6439], ["O", 0.5773, 0.6029, 0.9161], ["O", 0.5045, 0.3844, 0.6762], ["Y", 0.8195, 0.3283, 0.5902], ["Y", 0.2342, 0.0975, 0.7845], ["O", 0.8759, 0.6556, 0.4672], ["Y", 0.5965, 0.7257, 0.5], ["Y", 0.4044, 0.7833, 0.8256], ["O", 0.7578, 0.7893, 0.085], ["O", 0.2551, 0.0407, 0.6018], ["Y", 0.5429, 0.4256, 0.4855], ["O", 0.8213, 0.0662, 0.0949], ["O", 0.1217, 0.5829, 0.1369], ["Ca", 0.2309, 0.8873, 0.0117], ["O", 0.2771, 0.9415, 0.1901], ["O", 0.5803, 0.8561, 0.889], ["O", 0.6781, 0.2799, 0.4481], ["O", 0.8954, 0.4221, 0.9854], ["O", 0.8326, 0.4493, 0.7217], ["O", 0.3375, 0.9566, 0.8547], ["O", 0.8926, 0.5267, 0.2354], ["Ca", 0.7384, 0.9433, 0.2288], ["Y", 0.5336, 0.2086, 0.2784], ["Y", 0.3283, 0.3943, 0.7625], ["Y", 0.1145, 0.915, 0.5733], ["O", 0.0651, 0.5083, 0.6646], ["O", 0.705, 0.9027, 0.5755], ["O", 0.1883, 0.1156, 0.9772], ["Y", 0.7732, 0.2511, 0.029], ["O", 0.0293, 0.8926, 0.0275], ["O", 0.422, 0.331, 0.38], ["O", 0.1683, 0.3035, 0.1638], ["O", 0.4052, 0.1822, 0.1342], ["O", 0.0686, 0.9971, 0.7546], ["Y", 0.5707, 0.7425, 0.0512], ["Ca", 0.8595, 0.8463, 0.4546], ["Ca", 0.9417, 0.7215, 0.0884], ["Y", 0.1654, 0.6534, 0.7244], ["O", 0.3385, 0.5869, 0.7909], ["O", 0.9312, 0.3426, 0.4383], ["O", 0.1424, 0.7916, 0.4251], ["O", 0.3913, 0.0894, 0.3662], ["O", 0.5142, 0.7806, 0.6775], ["O", 0.8258, 0.9459, 0.8225], ["Ca", 0.2742, 0.4261, 0.2774], ["Ca", 0.4606, 0.0532, 0.9948], ["O", 0.6354, 0.0614, 0.3404], ["Ca", 0.4623, 0.9264, 0.2826], ["Y", 0.9881, 0.8373, 0.8394], ["Y", 0.9076, 0.1065, 0.75], ["Y", 0.5791, 0.2325, 0.7841], ["O", 0.9014, 0.2737, 0.2021], ["O", 0.9267, 0.7854, 0.2666], ["O", 0.7396, 0.1798, 0.6756], ["O", 0.432, 0.8152, 0.436]]}, "run_times": ["r²SCAN and HSE06 on the channel's crystal in our DFT code (4 atoms): 11 s on 16 vCPUs (Intel Xeon).", "melt, quench and vibrations of the glass with PET-MAD, 6 runs (101 atoms): 851 to 2,012 s each on 4 vCPUs (AMD EPYC, Intel Xeon).", "r²SCAN relaxation of the glass in our DFT code, 6 runs (101 atoms): 153 to 250 s each on 16 vCPUs (AMD EPYC, Intel Xeon).", "levels of the glass in our DFT code, once with HSE06 and twice with dielectric-dependent PBE0, 6 runs (101 atoms): 224 to 438 s each on 16 vCPUs (AMD EPYC, Intel Xeon).", "melt and quench of the insulator on the channel with PET-MAD, 10 runs (285 atoms): 1,092 to 7,835 s each on 16 vCPUs (AMD EPYC, Intel Xeon).", "r²SCAN relaxation of the stack in our DFT code, 10 runs (375 atoms): 367 to 908 s each on 16 vCPUs (AMD EPYC, Intel Xeon)."]}